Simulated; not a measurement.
{"formula": "Ba3Bi(BO3)3", "space_group": "R-3", "property": "refractive index and optical absorption", "method": {"name": "r²SCAN by independent particles, moved to HSE06's gap, without excitons, local fields, phonons or spin–orbit coupling", "program": "dft", "known_error": "In our tests on 54 crystals with direct gaps over 1.2 eV, it missed the refractive index measured below the gap by 3% on average, while Abbe numbers were about a quarter too high, and absorption near the edge was often only half the measured."}, "notes": ["If p, d or f levels of Bi form a band edge, spin–orbit coupling mixes them, which can brighten a weak or forbidden transition, though not one that parity forbids, and can shrink the spread between polarisations.", "The onsets share the error of HSE06's gap. In our tests on 56 compounds of Tl, Pb or Bi, HSE06 without spin–orbit coupling missed the measured gap by 0.5 eV on average, and was usually too wide.", "Coordinates of k are in the reciprocal axes of the conventional cell.", "The remaining notes are on the crystal's structure and ground state.", "With spin–orbit coupling a gap in r²SCAN is usually too narrow, so it needn't be nearer the real one than the gap without."], "caution": "Some of these results are doubtful; see the notes after them.", "structure": {"cell": {"a": 12.983, "c": 9.657}, "sites": [["Ba", "18f", 0.0394, 0.4667, 0.3074], ["Bi", "3a", 0, 0, 0], ["Bi", "3b", 0, 0, 0.5], ["B", "18f", 0.0576, 0.1968, 0.2381], ["O", "18f", 0.0058, 0.2569, 0.1839], ["O", "18f", 0.0386, 0.879, 0.1554], ["O", "18f", 0.0535, 0.1775, 0.3804]], "relaxed_in": "r²SCAN", "starting_structure": "a guess, made by putting other elements into another crystal's structure, and relaxing or resizing it with learned potentials"}, "values": {"refractive_index_at_long_wavelengths": 1.87, "electronic_permittivity": 3.5, "refractive_index_at_589_nm": 1.91, "refractive_index_at_589_nm_by_polarisation": {"across c": 1.89, "along c": 1.93}, "birefringence_at_long_wavelengths": 0.032, "birefringence_at_589_nm": 0.038, "abbe_number": 34, "onset_of_direct_absorption_at_1_per_μm_eV": 4.65, "onset_above_band_gap_eV": 0.02, "onset_of_direct_absorption_at_10_per_μm_eV": 4.68, "direct_absorption_at_589_nm_per_μm": 0, "efficiency_of_an_ideal_solar_cell_0.5_μm_thick_by_direct_absorption_percent": 0.0}, "ground_state": {"method": "r²SCAN", "program": "dft", "energy_above_hull_meV_per_atom": 0, "magnetic_order": "none"}, "notes_on_the_results": {"notes": ["Every transition is moved up by 0.80 eV, which makes the least direct gap 4.65 eV, as in HSE06. That is also its band gap, to within 0.02 eV.", "The transition across r²SCAN's least direct gap, at the zone-boundary point k = (0.5, 0.5, 0), is weak: its Kane energy 2|p|²/m is 0.76 eV, as a mean over polarisations (0.07 across c and 2.1 along c). The first transition at that point whose mean Kane energy is 1 eV or more lies 1.69 eV higher. But absorption is strong just above that gap, so the transition across the least direct gap doesn't describe the edge.", "Some polarisation reaches 1 per μm at 4.65 eV, and at 4.99 eV all of them do, a spread of 0.34 eV. By axis, it is first reached at 4.99 eV across c and 4.65 eV along c.", "Up to 12 eV, the mean ε₂, smoothed, has peaks of 0.88 at 4.8 eV and 3.5 at 10.5 eV.", "Spin–orbit coupling, which is left out, narrows the least direct gap by 0.74 eV, and may move the onsets by as much.", "The remaining notes are on the crystal's structure and ground state.", "Without spin–orbit coupling, a wide gap in r²SCAN of an oxide of Bi is typically within about 10% of the measured edge of absorption."]}, "run_times": {"this_property": ["HSE06 single point with band energies (32 atoms, 3×3×3 k-mesh, bands at 4 k-points): 61 s on 16 vCPUs (AMD EPYC).", "r²SCAN single point with independent-particle optics, 2 runs (32 atoms, 54 k-points): 15 s (1 k-point for the optics, 87 empty bands) and 7.7 min (129 empty bands) on 16 vCPUs (AMD EPYC).", "Together these used 2.4 vCPU-hours."]}}